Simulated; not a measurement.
{"formula": "Zr6IrAs2", "space_group": "P-62m", "property": "orbital make-up of the electronic states", "method": {"name": "r²SCAN, with Löwdin's projections of the states", "program": "our DFT code", "known_error": "In our tests on 61 crystals, our DFT code and VASP agreed within 0.05 eV on a centre and 1 point on a share nine times in ten, but another choice of orbitals often changes a share by 10 to 60% of itself, and typically moves a centre by 0.1 eV, or by 0.3 for an early metal's d and 0.7 for a metal's p."}, "notes": ["Our DFT code projects the states on free atoms' orbitals, made orthogonal by Löwdin's method, and our own script averages over energy, so counts and shares are approximate.", "A shell's centre is the mean energy of the middle 80% of its filled states, over all its element's atoms, and its marks are the means around their 10% and 90% points. Its count includes its share of the bonds, so a formally empty shell has one too.", "Energies are from the Fermi level, and states are counted down to −12 eV, or −17 for Zr 4d, As 4s and As 4p. A shell may have gaps between its marks, so its centre is a mean and needn't be a level. Weight in a distant band can pull a mark far out, and the centre too.", "Densities of states are of both spins, and are converged to about 5%, except beside narrow peaks and in dips. Those at the Fermi level are averaged over about 0.1 eV, so beside a steep edge they take in its tail.", "The rest of the states lies in shells that aren't named, such as most elements' outer s, or in no orbital, as between the atoms. Most metals' empty p shells aren't projected on, so their neighbours' counts and shares take in part of that weight.", "These states are calculated without spin–orbit coupling, which would split Ir 5d."], "values": {"filled_shells": {"Zr 4d": {"electrons_per_atom": 3.1, "centre_eV": -1.91, "lower_mark_eV": -4.7, "upper_mark_eV": -0.3}, "Ir 5d": {"electrons_per_atom": 7.8, "centre_eV": -3.48, "lower_mark_eV": -4.3, "upper_mark_eV": -2.0}, "As 4s": {"electrons_per_atom": 1.5, "centre_eV": -11.62, "lower_mark_eV": -12.1, "upper_mark_eV": -10.0}, "As 4p": {"electrons_per_atom": 3.8, "centre_eV": -3.8, "lower_mark_eV": -5.1, "upper_mark_eV": -1.9}}, "states_at_the_fermi_level_per_eV_per_atom": 0.78, "mean_states_per_eV_per_atom_in_ranges_from_the_fermi_level": {"−1.5 to 0 eV": 0.96, "−0.3 to 0 eV": 0.98, "0 to 0.3 eV": 0.62, "0 to 1.5 eV": 0.58}, "shares_at_the_fermi_level_percent": {"Zr 4d": 81, "Ir 5d": 5, "As 4p": 2, "the rest": 11}, "states_at_the_fermi_level_per_eV_per_atom_of_its_element": {"Zr 4d": 0.95, "Ir 5d": 0.33, "As 4s": 0.01, "As 4p": 0.085}}, "structure": {"cell": {"a": 7.584, "c": 3.624}, "sites": [["Zr", "3f", 0.4137, 0, 0], ["Zr", "3g", 0.7435, 0, 0.5], ["Ir", "1a", 0, 0, 0], ["As", "2d", "1/3", "2/3", 0.5]], "relaxed_in": "r²SCAN", "starting_structure": "a calculated one from the Alexandria database"}, "ground_state": {"method": "r²SCAN", "program": "our DFT code", "energy_above_hull_meV_per_atom": 19, "magnetic_order": "none"}, "notes_on_the_results": {"notes": ["Within 1.5 eV of the Fermi level the density of states, per eV and atom and averaged over about 0.1 eV, is highest (1.28) at −0.85 eV. It stays above half of that from −1.53 to +0.13 eV, which reaches beyond those 1.5 eV. Within 1.5 eV of the Fermi level it is lowest (0.40) at +0.80 eV."]}, "run_times": {"this_property": ["Our DFT code, r²SCAN single point with density of states (9 atoms, 360 k-points, 1,800-point k-mesh for the density of states): 19 s on 16 vCPUs (AMD EPYC)."]}}